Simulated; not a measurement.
{"material": "amorphous Sn₅₈Ga₃₃Ge₉ oxide", "family": "amorphous oxide semiconductors", "design": {"base": "Sn", "second": "Ge", "second_percent": 9, "third": "Ga", "third_percent": 33, "fourth": null, "fourth_percent": 0}, "nominal_atomic_percent": {"Ga": 11.64, "Ge": 3.17, "O": 64.73, "Sn": 20.46}, "method": "One cell of this glass, which learned potentials quenched from the melt and DFT then relaxed. One cell's values scatter about the glass's. Springs kept the hot anions from pairing. So fast a quench leaves more disorder than a real glass has, and the composition may really crystallise or unmix. VASP then calculated the cells in r²SCAN+rVV10 at one k-point, without spin. A cell counts as relaxed if no force is over 0.15 eV/Å. A learned potential proposes how the ions follow a strain or a field, and directions in which it slides are pinned. That can leave one cell's modulus a fifth too high. The moduli are Voigt's averages, an upper bound. Neighbours are counted within 1.32 times the cation's usual distance to its three nearest anions, and their means are over the cations. The mean bond length averages each kind of bond's median. The formation energy is from the elements' crystals and molecules, whose runs had their own cutoff and k-meshes, with no correction. The electrons' responses are plain r²SCAN's. ε∞ is from our DFT code, by perturbation theory on a 3×3×3 mesh, with the cells as VASP had relaxed them. The ions' part of κ is VASP's, with Born charges from a finite field at one k-point. The spectrum is VASP's, of independent electrons on a 3×3×3 mesh, with the empty bands raised by HSE06's shift. Tauc's line is fitted where α is 30,000 to 200,000 per cm, and no gap is given where it ends well below the cells' lowest transitions. The index is at 633 nm, from our DFT code's ε∞, with that spectrum's dispersion.", "check_against_measurements": {"summary": "Against measurements on dense films and bulk glasses of oxides and oxynitrides, this method's mean error, and its root-mean-square error in a change, were: density 1% low and 5% (45 cases); Young's modulus 18% low and 21% (29 cases); index 1% high and 3% (34 cases); dielectric constant κ 3% low and 37% (76 cases); Tauc gap 13% low and 23% (31 cases, and 1 with no value). Over amorphous materials of all sorts, they were 1% high and 2% for 50 bond lengths, and 1% high and 13% for 53 coordination numbers. No formation energy or thermal conductivity was compared. Those cases had ε∞ from VASP's finite field at one k-point, so the index and κ with our DFT code's ε∞ haven't been compared with measurements.", "properties": {"density": {"bar": "met", "least_change_taken_as_resolved": "12%"}, "Young's modulus": {"bar": "missed, with an error in a change of 21% (23% among films), against a bar of 11% and 64% for predicting no change", "least_change_taken_as_resolved": "26%"}, "refractive index": {"bar": "missed, with an error in a change of 4.1% among films, against a bar of 3.5% and 19% for predicting no change", "least_change_taken_as_resolved": "7%"}, "dielectric constant κ": {"bar": "missed, with an error in a change of 37% (45% among films), against a bar of 15% and 90% for predicting no change", "least_change_taken_as_resolved": "57%"}, "mean bond length": {"bar": "missed, with an error in a change of 2.7% among films, against a bar of 2% and 22% for predicting no change", "least_change_taken_as_resolved": "4%"}, "mean coordination number": {"bar": "missed, with an error in a change of 13% (15% among films), against a bar of 10% and 69% for predicting no change", "least_change_taken_as_resolved": "17%"}}}, "atoms_in_the_cell": {"Ga": 12, "Ge": 3, "O": 66, "Sn": 21}, "density_g_per_cm3": 6.147, "youngs_modulus_gpa": 127.967, "mean_coordination": 5.361, "mean_bond_length_angstrom": 2.003, "formation_energy_ev_per_atom": -1.814, "static_dielectric_constant": 13.541, "refractive_index": 2.064, "bulk_modulus_gpa": 123.172, "shear_modulus_gpa": 48.222, "electronic_dielectric_constant": 4.077, "hse06_gap_between_levels_at_gamma_ev": 2.342, "failures": [], "structure_from_the_learned_potential": {"cubic_cell_side_angstrom": 10.769, "positions_angstrom": {"Ga": [[0.488, 0.662, 7.792], [7.277, 4.51, 4.513], [4.405, 6.238, 10.619], [3.202, 6.95, 3.019], [0.268, 8.908, 9.26], [7.66, 0.181, 9.886], [0.951, 4.1, 0.204], [2.855, 2.343, 8.925], [9.378, 6.312, 0.022], [9.986, 2.332, 3.872], [1.03, 0.52, 0.168], [8.667, 0.026, 5.561]], "Ge": [[6.905, 4.835, 1.133], [5.017, 4.109, 3.022], [0.158, 7.333, 3.412]], "O": [[10.742, 6.377, 1.85], [1.633, 6.313, 3.936], [1.805, 9.23, 0.041], [3.809, 5.235, 3.717], [4.166, 2.674, 2.686], [3.665, 6.576, 8.838], [8.671, 1.775, 9.24], [1.508, 10.391, 6.633], [5.179, 5.171, 1.408], [2.213, 0.63, 1.662], [2.807, 10.469, 4.229], [9.426, 8.425, 2.884], [9.983, 3.934, 7.597], [0.774, 1.245, 4.216], [0.383, 2.25, 10.769], [10.236, 8.797, 7.584], [8.528, 6.594, 9.11], [7.303, 1.085, 6.338], [3.007, 6.535, 1.164], [7.014, 3.643, 7.89], [8.29, 6.237, 6.584], [10.201, 8.047, 10.645], [1.826, 3.94, 1.798], [7.439, 9.43, 0.488], [7.647, 9.918, 8.29], [8.396, 8.971, 5.704], [9.857, 1.048, 6.61], [9.486, 3.04, 2.321], [1.897, 8.417, 8.441], [1.573, 8.382, 2.524], [8.585, 3.556, 5.323], [4.213, 2.566, 10.574], [5.377, 5.664, 6.753], [4.458, 0.615, 5.924], [7.012, 9.155, 3.112], [4.368, 2.908, 7.897], [2.535, 0.635, 9.61], [6.096, 1.022, 9.057], [7.851, 6.244, 1.098], [10.585, 10.572, 1.63], [0.544, 6.455, 6.971], [6.803, 6.22, 4.122], [2.115, 3.941, 9.457], [6.424, 7.579, 8.041], [4.835, 8.043, 10.733], [8.928, 0.586, 3.833], [3.189, 7.954, 5.834], [0.223, 3.851, 4.679], [5.168, 0.057, 2.673], [1.728, 2.016, 7.395], [10.739, 10.726, 9.412], [4.69, 10.493, 0.24], [5.757, 9.062, 5.876], [5.612, 3.698, 4.804], [4.49, 8.268, 3.054], [9.704, 6.437, 4.449], [0.986, 6.039, 10.046], [2.957, 2.99, 4.976], [0.448, 8.751, 4.654], [4.497, 9.458, 8.09], [5.761, 5.125, 9.723], [8.159, 0.936, 0.817], [2.604, 5.026, 6.607], [6.834, 3.933, 2.722], [7.229, 3.4, 0.142], [9.866, 4.49, 10.72]], "Sn": [[4.626, 7.572, 7.144], [8.374, 8.124, 7.639], [6.987, 5.641, 8.13], [8.614, 2.505, 7.339], [1.287, 8.377, 6.45], [1.253, 7.414, 0.718], [8.026, 7.702, 4.171], [1.895, 4.267, 3.695], [1.157, 10.318, 3.122], [1.912, 5.64, 8.33], [5.793, 3.003, 9.431], [4.243, 4.065, 6.224], [2.412, 1.162, 5.627], [4.683, 9.856, 4.399], [3.439, 9.51, 9.723], [5.668, 9.128, 1.466], [8.634, 10.169, 2.083], [5.898, 10.721, 7.288], [10.029, 5.131, 6.025], [4.06, 1.268, 1.362], [9.195, 2.617, 0.391]]}}, "structure_relaxed_by_dft": {"cubic_cell_side_angstrom": 10.754, "positions_angstrom": {"Ga": [[0.494, 0.663, 7.796], [7.281, 4.486, 4.514], [4.401, 6.215, 10.614], [3.185, 6.961, 3.04], [0.269, 8.878, 9.243], [7.66, 0.175, 9.87], [0.948, 4.113, 0.194], [2.857, 2.34, 8.917], [9.355, 6.322, 0.042], [9.943, 2.347, 3.889], [1.022, 0.51, 0.17], [8.657, 0.011, 5.551]], "Ge": [[6.91, 4.835, 1.141], [5.023, 4.121, 3.031], [0.144, 7.323, 3.407]], "O": [[10.714, 6.361, 1.845], [1.613, 6.303, 3.946], [1.802, 9.214, 0.03], [3.81, 5.247, 3.726], [4.16, 2.69, 2.681], [3.671, 6.563, 8.825], [8.656, 1.776, 9.228], [1.529, 10.371, 6.641], [5.177, 5.163, 1.405], [2.212, 0.625, 1.666], [2.807, 10.458, 4.219], [9.403, 8.409, 2.875], [9.96, 3.93, 7.59], [0.76, 1.248, 4.226], [0.388, 2.252, 10.735], [10.22, 8.778, 7.56], [8.519, 6.583, 9.094], [7.291, 1.08, 6.323], [2.999, 6.518, 1.174], [7.008, 3.634, 7.863], [8.27, 6.2, 6.562], [10.176, 8.051, 10.65], [1.82, 3.915, 1.792], [7.428, 9.414, 0.478], [7.64, 9.898, 8.269], [8.371, 8.936, 5.698], [9.847, 1.035, 6.6], [9.477, 3.05, 2.317], [1.9, 8.364, 8.419], [1.577, 8.372, 2.525], [8.597, 3.491, 5.288], [4.207, 2.55, 10.551], [5.37, 5.659, 6.729], [4.459, 0.625, 5.918], [6.999, 9.144, 3.108], [4.377, 2.897, 7.881], [2.521, 0.616, 9.572], [6.09, 1.015, 9.048], [7.821, 6.277, 1.127], [10.568, 10.548, 1.624], [0.541, 6.441, 6.946], [6.772, 6.198, 4.115], [2.127, 3.953, 9.433], [6.41, 7.573, 8.031], [4.827, 8.028, 10.726], [8.905, 0.582, 3.821], [3.192, 7.959, 5.795], [0.235, 3.857, 4.683], [5.184, 0.084, 2.681], [1.721, 2.031, 7.381], [10.697, 10.697, 9.405], [4.674, 10.476, 0.253], [5.756, 9.038, 5.857], [5.612, 3.677, 4.806], [4.484, 8.273, 3.047], [9.673, 6.425, 4.442], [0.978, 6.04, 10.033], [2.952, 2.985, 4.97], [0.434, 8.758, 4.642], [4.483, 9.446, 8.066], [5.755, 5.114, 9.7], [8.145, 0.94, 0.831], [2.616, 5.047, 6.583], [6.843, 3.928, 2.72], [7.221, 3.396, 0.142], [9.832, 4.493, 10.702]], "Sn": [[4.619, 7.56, 7.116], [8.361, 8.104, 7.629], [6.975, 5.631, 8.111], [8.603, 2.491, 7.327], [1.285, 8.366, 6.427], [1.254, 7.405, 0.727], [7.999, 7.679, 4.159], [1.902, 4.26, 3.688], [1.146, 10.312, 3.128], [1.912, 5.651, 8.311], [5.794, 2.997, 9.417], [4.242, 4.055, 6.216], [2.406, 1.163, 5.623], [4.682, 9.855, 4.391], [3.447, 9.489, 9.712], [5.663, 9.117, 1.464], [8.62, 10.155, 2.081], [5.892, 10.707, 7.276], [10.021, 5.12, 6.014], [4.055, 1.273, 1.377], [9.187, 2.614, 0.392]]}}, "run_times": ["r²SCAN response to a field in our DFT code, 4 runs (102 atoms): 28 to 37 s each on one H100."]}